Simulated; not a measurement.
{"formula": "BaSr7Mo8O24", "space_group": "P2", "property": "orbital make-up of the electronic states", "method": {"name": "r²SCAN+U (U = 2.7 eV on Mo), with Löwdin's projections of the states", "program": "our DFT code", "known_error": "In our tests on eleven compounds of Cr to Ni, VASP's U, which acts on other orbitals than our DFT code's, gave the d states 1 to 9 points more of the valence edge, in one made the lowest empty state another band's, and moved the d states' centre up by up to 0.4 eV and the anion's p down by up to 0.6 in the five where those were compared, while another choice of orbitals often changes a share by 10 to 60% of itself."}, "notes": ["Our DFT code projects the states on free atoms' orbitals, made orthogonal by Löwdin's method, and our own script averages over energy, so counts and shares are approximate.", "A shell's centre is the mean energy of the middle 80% of its filled states, over all its element's atoms, and its marks are the means around their 10% and 90% points. Its count includes its share of the bonds, so a formally empty shell has one too.", "What a shell has below the lowest energy that is counted, as in the 2s bands of N, O and F, is left out, so its count can be short.", "Energies are from the valence-band top, and states are counted down to −12 eV, or −17 for Ba 5p. A shell may have gaps between its marks, so its centre is a mean and needn't be a level. Weight in a distant band can pull a mark far out, and the centre too.", "The U lowers the filled states of the shell that it acts on and raises the empty ones, so these figures depend on its size.", "The shares of the highest filled and the lowest empty state are means over any states that are degenerate with them. Those within 0.3 eV can differ, since a flatter band nearby can outweigh that state.", "The rest of the states lies in shells that aren't named, such as most elements' outer s, or in no orbital, as between the atoms. Most metals' empty p shells aren't projected on, so their neighbours' counts and shares take in part of that weight.", "The empty d shells of Ba and Sr are projected on for the shares, and not for the counts.", "The d shells of Ba and Sr are wide enough to take in part of the neighbours' states, so their weight in the filled states can be too high.", "These states are calculated without spin–orbit coupling, which would split Ba 5p.", "The remaining notes are on the crystal's structure and ground state.", "The gap in r²SCAN+U may be too narrow, but a U on Mo or W can also open a gap in a crystal that is really a metal.", "r²SCAN+U can choose the wrong magnetic order, or give one to a crystal that really has none.", "With a U, an order of the d orbitals can distort a crystal far more than it really does."], "caution": "The crystal's structure or ground state is in some doubt; see the notes after the results.", "structure": {"cell": {"a": 7.892, "b": 8.129, "c": 8.077, "beta": 90.08}, "sites": [["Ba", "1a", 0, 0, 0], ["Sr", "1a", 0, 0.4987, 0], ["Sr", "1b", 0, 0.0047, 0.5], ["Sr", "1b", 0, 0.5002, 0.5], ["Sr", "1c", 0.5, 0.0134, 0], ["Sr", "1c", 0.5, 0.5113, 0], ["Sr", "1d", 0.5, 0.0168, 0.5], ["Sr", "1d", 0.5, 0.5193, 0.5], ["Mo", "2e", 0.2509, 0.2588, 0.2514], ["Mo", "2e", 0.2508, 0.2588, 0.7483], ["Mo", "2e", 0.251, 0.7567, 0.2511], ["Mo", "2e", 0.251, 0.7567, 0.7489], ["O", "2e", 0.0004, 0.2543, 0.7747], ["O", "2e", 0.0001, 0.7688, 0.7171], ["O", "2e", 0.22, 0.2345, 0.4953], ["O", "2e", 0.2208, 0.7302, 0.9948], ["O", "2e", 0.2404, 0.5125, 0.2746], ["O", "2e", 0.2409, 0.5036, 0.7248], ["O", "2e", 0.2654, 0.003, 0.2322], ["O", "2e", 0.2652, 0.013, 0.7682], ["O", "2e", 0.279, 0.2806, 0.005], ["O", "2e", 0.2851, 0.7793, 0.5051], ["O", "2e", 0.4996, 0.2688, 0.2814], ["O", "2e", 0.4999, 0.744, 0.2191]], "relaxed_in": "r²SCAN+U (U = 2.7 eV on Mo)", "starting_structure": "a guess, made by putting other elements into another crystal's structure, and relaxing or resizing it with learned potentials"}, "values": {"filled_shells": {"Ba 5p": {"electrons_per_atom": 5.9, "centre_eV": -12.27, "lower_mark_eV": -12.3, "upper_mark_eV": -10.4}, "Mo 4d": {"electrons_per_atom": 3.8, "centre_eV": -4.31, "lower_mark_eV": -6.7, "upper_mark_eV": -0.6}, "O 2p": {"electrons_per_atom": 5.1, "centre_eV": -4.22, "lower_mark_eV": -6.4, "upper_mark_eV": -2.3}}, "shares_within_0.3_eV_of_the_valence_band_top_percent": {"Mo 4d": 49, "O 2p": 46, "Sr 4d": 2, "the rest": 2}, "shares_within_0.3_eV_of_the_conduction_band_bottom_percent": {"Mo 4d": 69, "O 2p": 24, "Sr 4d": 3, "the rest": 3}, "shares_of_the_highest_filled_state_percent": {"O 2p": 51, "Mo 4d": 46, "the rest": 2}, "shares_of_the_lowest_empty_state_percent": {"Mo 4d": 71, "O 2p": 25, "Sr 4d": 1, "the rest": 3}}, "ground_state": {"method": "r²SCAN+U", "program": "our DFT code", "energy_above_hull_meV_per_atom": 3, "magnetic_order": "antiferromagnetic"}, "notes_on_the_results": {"notes": ["The highest energy at which Ba 5p holds most of the states is −12.23 eV, and the next band begins 4.65 eV above that.", "The remaining notes are on the crystal's structure and ground state.", "The crystal's structure is within 0.1 Å of space group Pmm2.", "The crystal's relaxation began in space group Pm-3m with 40 atoms in the primitive cell, and didn't keep that symmetry.", "The electrons with a U may settle in several states, and this is the lowest that a search found in this cell."]}, "run_times": {"this_property": ["Our DFT code, r²SCAN+U single point with density of states, 2 runs (40 atoms, 36 k-points, 7×7×7 k-mesh for the density of states, spin-polarised): 10 to 34 min each on 16 vCPUs.", "Of these, the runs added for the analysis of the shells (methods run: r²SCAN+U) used 8.9 vCPU-hours.", "Of these, the runs added for the analysis of the band edges (methods run: r²SCAN+U) used 2.7 vCPU-hours.", "A calculation may also rest on runs that weren't added for it."]}}